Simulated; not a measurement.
{"formula": "Rh5SnSi", "space_group": "P4/mmm", "property": "plasma frequency and Fermi velocity", "method": {"name": "r²SCAN", "program": "The DFT code and BoltzTraP2 26.3.1", "known_error": "In our tests on 28 metals, its plasma frequencies missed the measured ones by 13% in the median and were mostly too high, most of all in the magnets Fe and FeSn, at 1.7 and 2.6 times the measured."}, "notes": ["BoltzTraP2 interpolated the bands from 450 irreducible k-points. The sums over the Fermi surface are at 300 K, without spin–orbit coupling. The plasma frequency is Drude's, unscreened. All electrons are taken to have one mean free path λ, which isn't calculated. Correlations that make electrons heavier are left out."], "structure": {"cell": {"a": 4.014, "c": 6.461}, "sites": [["Rh", "1a", 0, 0, 0], ["Rh", "4i", 0, 0.5, 0.2907], ["Sn", "1c", 0.5, 0.5, 0], ["Si", "1b", 0, 0, 0.5]], "relaxed_in": "r²SCAN", "starting_structure": "a calculated one from the Alexandria database"}, "values": {"plasma_frequency_eV": 4.54, "rms_fermi_velocity_1e5_m_per_s": 4.07, "resistivity_times_mean_free_path_1e-16_ohm_m2": 10.4, "lowest_plasma_frequency_eV": 4.45, "highest_plasma_frequency_eV": 4.59, "resistivity_times_mean_free_path_along_best_axis_1e-16_ohm_m2": 9.69, "resistivity_times_mean_free_path_along_worst_axis_1e-16_ohm_m2": 10.8}, "ground_state": {"method": "r²SCAN", "program": "dft", "energy_above_hull_meV_per_atom": 86, "magnetic_order": "none"}, "notes_on_the_results": {"notes": ["The plasma frequency is 4.59 eV in the ab plane and 4.45 along c, with a root mean square of 4.54. On their own k-mesh, these sums have 0.71 states per eV and atom at the Fermi level.", "The resistivity times λ is 10.8 × 10⁻¹⁶ Ω m² in the ab plane and 9.69 along c, with a harmonic mean of 10.4."]}, "run_times": {"this_property": ["r²SCAN single point with band energies, 2 runs (7 atoms, 392 k-points): 12 s (bands at 75 k-points) and 13 s (bands at 180 k-points) on 4 vCPUs (Intel Xeon).", "r²SCAN single point with band energies, 3 runs (7 atoms, 392 k-points): from 5 s to 9 s (both of those: bands at 320 k-points) on 16 vCPUs, summing to 19 s.", "BoltzTraP2, band interpolation and Boltzmann transport, 3 runs (7 atoms, 7 bands): from 4 s (75 irreducible k-points) to 7 s (450 irreducible k-points) on 4 vCPUs (AMD EPYC), summing to 15 s.", "Together these used 7.7 vCPU-minutes."]}}